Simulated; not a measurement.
{"series": "A molecule breaks one of a surface atom's bonds (the etchant: FNO; the proton's relay: none; the surface: amorphous SiO₂ with 4.1 F per nm²; the site: 2; the atom's end groups at first: F₂; the kind of bond: one to the solid; the earlier steps' gas: HF)", "what_changes": "the number of earlier steps on that atom", "about": "These values are gathered from the members' own records, and the series may have further members that aren't given here. A pair of members is compared in the methods that have both. The methods disagree on it if two put it in opposite orders, each by more than any stated margin, and it's otherwise too close to tell if one is within that margin. Signs are counted likewise. A percentage is null where the mean size is within the margin. Agreement between methods doesn't show that they're right.", "quantities": [{"quantity": "the barrier from the lowest earlier minimum on the surface to the saddle, in eV", "methods_and_checks": ["Plane-wave PAW DFT on slabs in VASP 6.6.1, with no zero-point terms. A learned potential proposed the structures, r²SCAN+rVV10 converged them, and any other method is a single point on those. Where 17 saddles from the same search were set against experiments, mostly for small molecules on silicon and metals, r²SCAN+rVV10's energy from the gas was off by 0.38 eV on average (70% of their mean size), and too low in 16. Against seven measured activation energies of eliminations from silanes, halodisilanes and germanes in the gas, r²SCAN+rVV10 with zero-point terms was off by 0.18 eV on average (8%), and missed our mark on the changes between like reactions (0.28 eV off, or about 100% of their mean size). On those molecules ωB97M-V (7%) and CCSD(T) (5%) met our marks. The highest step of one atom's removal didn't predict the measured activation energies of eight whole etches of Si and SiO₂, and missed our mark. Three of those, all by halogens or their atoms, had a stage for which no path to a stable product was found, and the other five were off by 0.8 eV on average (about 80%). These checks, and any counts of repeated searches, are from calculations in our DFT code, another code. The quickest 26 of 28 steps that were searched afresh in both codes had the same sort of outcome, though in one a search found only a part of the path. Their r²SCAN+rVV10 barriers and other energies differed by a mean 0.018 eV (under 2%), and by at most 0.05 eV but for two reaction energies (0.13 and 0.28 eV), whose searches probably found different products. The other 2 weren't compared. RPBE has no dispersion term, so can put a state that dispersion binds, as it does a large adsorbed molecule, far too high. The methods' agreement is therefore also counted without it. A value “on a cluster” is a hybrid's on the slab, corrected to the named method on a cluster that is cut from it, and so isn't independent of that hybrid's."], "members": [{"member": "0, (*O)₂SiF₂, bond to *O (a back bond)", "note": "Its own record lists a doubt.", "r²SCAN+rVV10": 0.36, "CCSD(T) on a cluster": 0.4, "HSE06-D3(BJ)": 0.46, "rev-vdW-DF2": 0.4, "RPBE": 0.59, "ωB97M-V on a cluster": 0.42}, {"member": "1, (*O)SiF₃, bond to *O (a back bond)", "note": "Its own record lists a doubt.", "r²SCAN+rVV10": 0.31, "CCSD(T) on a cluster": 0.48, "HSE06-D3(BJ)": 0.53, "rev-vdW-DF2": 0.44, "RPBE": 1.19, "ωB97M-V on a cluster": 0.49}], "agreement": {"margin": 0.03, "all methods but CCSD(T) on a cluster and RPBE and ωB97M-V on a cluster": {"on_each_member's_sign": {"agree": 2, "disagree": 0}, "on_each_pair's_order": {"agree": 0, "disagree": 1}}, "all methods": {"on_each_member's_sign": {"agree": 2, "disagree": 0}, "on_each_pair's_order": {"agree": 0, "disagree": 1}}, "HSE06-D3(BJ) against r²SCAN+rVV10": {"on_each_member's_sign": {"agree": 2, "disagree": 0}, "on_each_pair's_order": {"agree": 0, "disagree": 1}, "mean_difference": 0.16, "mean_absolute_difference_as_percent_of_the_mean_size": 47.8, "mean_absolute_difference_in_changes_between_members_as_percent_of_their_mean_size": 240.0}, "rev-vdW-DF2 against r²SCAN+rVV10": {"on_each_member's_sign": {"agree": 2, "disagree": 0}, "on_each_pair's_order": {"agree": 0, "disagree": 1}, "mean_difference": 0.085, "mean_absolute_difference_as_percent_of_the_mean_size": 25.4, "mean_absolute_difference_in_changes_between_members_as_percent_of_their_mean_size": 180.0}, "CCSD(T) on a cluster against r²SCAN+rVV10": {"on_each_member's_sign": {"agree": 2, "disagree": 0}, "on_each_pair's_order": {"agree": 0, "disagree": 1}, "mean_difference": 0.105, "mean_absolute_difference_as_percent_of_the_mean_size": 31.3, "mean_absolute_difference_in_changes_between_members_as_percent_of_their_mean_size": 260.0}, "RPBE against r²SCAN+rVV10": {"on_each_member's_sign": {"agree": 2, "disagree": 0}, "on_each_pair's_order": {"agree": 0, "disagree": 1}, "mean_difference": 0.555, "mean_absolute_difference_as_percent_of_the_mean_size": 165.7, "mean_absolute_difference_in_changes_between_members_as_percent_of_their_mean_size": 1300.0}, "ωB97M-V on a cluster against r²SCAN+rVV10": {"on_each_member's_sign": {"agree": 2, "disagree": 0}, "on_each_pair's_order": {"agree": 0, "disagree": 1}, "mean_difference": 0.12, "mean_absolute_difference_as_percent_of_the_mean_size": 35.8, "mean_absolute_difference_in_changes_between_members_as_percent_of_their_mean_size": 240.0}}}, {"quantity": "the largest rise on the whole way from the reactants to the products, any desorption included, in eV", "methods_and_checks": ["Plane-wave PAW DFT on slabs in VASP 6.6.1, with no zero-point terms. A learned potential proposed the structures, r²SCAN+rVV10 converged them, and any other method is a single point on those. Where 17 saddles from the same search were set against experiments, mostly for small molecules on silicon and metals, r²SCAN+rVV10's energy from the gas was off by 0.38 eV on average (70% of their mean size), and too low in 16. Against seven measured activation energies of eliminations from silanes, halodisilanes and germanes in the gas, r²SCAN+rVV10 with zero-point terms was off by 0.18 eV on average (8%), and missed our mark on the changes between like reactions (0.28 eV off, or about 100% of their mean size). On those molecules ωB97M-V (7%) and CCSD(T) (5%) met our marks. The highest step of one atom's removal didn't predict the measured activation energies of eight whole etches of Si and SiO₂, and missed our mark. Three of those, all by halogens or their atoms, had a stage for which no path to a stable product was found, and the other five were off by 0.8 eV on average (about 80%). These checks, and any counts of repeated searches, are from calculations in our DFT code, another code. The quickest 26 of 28 steps that were searched afresh in both codes had the same sort of outcome, though in one a search found only a part of the path. Their r²SCAN+rVV10 barriers and other energies differed by a mean 0.018 eV (under 2%), and by at most 0.05 eV but for two reaction energies (0.13 and 0.28 eV), whose searches probably found different products. The other 2 weren't compared. RPBE has no dispersion term, so can put a state that dispersion binds, as it does a large adsorbed molecule, far too high. The methods' agreement is therefore also counted without it. A value “on a cluster” is a hybrid's on the slab, corrected to the named method on a cluster that is cut from it, and so isn't independent of that hybrid's."], "members": [{"member": "0, (*O)₂SiF₂, bond to *O (a back bond)", "note": "Its own record lists a doubt.", "r²SCAN+rVV10": 0.36, "CCSD(T) on a cluster": 0.4, "HSE06-D3(BJ)": 0.46, "rev-vdW-DF2": 0.4, "RPBE": 0.76, "ωB97M-V on a cluster": 0.42}, {"member": "1, (*O)SiF₃, bond to *O (a back bond)", "note": "Its own record lists a doubt.", "r²SCAN+rVV10": 0.31, "CCSD(T) on a cluster": 0.48, "HSE06-D3(BJ)": 0.53, "rev-vdW-DF2": 0.44, "RPBE": 1.19, "ωB97M-V on a cluster": 0.49}], "agreement": {"margin": 0.03, "all methods but CCSD(T) on a cluster and RPBE and ωB97M-V on a cluster": {"on_each_member's_sign": {"agree": 2, "disagree": 0}, "on_each_pair's_order": {"agree": 0, "disagree": 1}}, "all methods": {"on_each_member's_sign": {"agree": 2, "disagree": 0}, "on_each_pair's_order": {"agree": 0, "disagree": 1}}, "HSE06-D3(BJ) against r²SCAN+rVV10": {"on_each_member's_sign": {"agree": 2, "disagree": 0}, "on_each_pair's_order": {"agree": 0, "disagree": 1}, "mean_difference": 0.16, "mean_absolute_difference_as_percent_of_the_mean_size": 47.8, "mean_absolute_difference_in_changes_between_members_as_percent_of_their_mean_size": 240.0}, "rev-vdW-DF2 against r²SCAN+rVV10": {"on_each_member's_sign": {"agree": 2, "disagree": 0}, "on_each_pair's_order": {"agree": 0, "disagree": 1}, "mean_difference": 0.085, "mean_absolute_difference_as_percent_of_the_mean_size": 25.4, "mean_absolute_difference_in_changes_between_members_as_percent_of_their_mean_size": 180.0}, "CCSD(T) on a cluster against r²SCAN+rVV10": {"on_each_member's_sign": {"agree": 2, "disagree": 0}, "on_each_pair's_order": {"agree": 0, "disagree": 1}, "mean_difference": 0.105, "mean_absolute_difference_as_percent_of_the_mean_size": 31.3, "mean_absolute_difference_in_changes_between_members_as_percent_of_their_mean_size": 260.0}, "RPBE against r²SCAN+rVV10": {"on_each_member's_sign": {"agree": 2, "disagree": 0}, "on_each_pair's_order": {"agree": 0, "disagree": 1}, "mean_difference": 0.64, "mean_absolute_difference_as_percent_of_the_mean_size": 191.0, "mean_absolute_difference_in_changes_between_members_as_percent_of_their_mean_size": 960.0}, "ωB97M-V on a cluster against r²SCAN+rVV10": {"on_each_member's_sign": {"agree": 2, "disagree": 0}, "on_each_pair's_order": {"agree": 0, "disagree": 1}, "mean_difference": 0.12, "mean_absolute_difference_as_percent_of_the_mean_size": 35.8, "mean_absolute_difference_in_changes_between_members_as_percent_of_their_mean_size": 240.0}}}, {"quantity": "the saddle's energy from the gas, in eV", "methods_and_checks": ["Plane-wave PAW DFT on slabs in VASP 6.6.1, with no zero-point terms. A learned potential proposed the structures, r²SCAN+rVV10 converged them, and any other method is a single point on those. Where 17 saddles from the same search were set against experiments, mostly for small molecules on silicon and metals, r²SCAN+rVV10's energy from the gas was off by 0.38 eV on average (70% of their mean size), and too low in 16. Against seven measured activation energies of eliminations from silanes, halodisilanes and germanes in the gas, r²SCAN+rVV10 with zero-point terms was off by 0.18 eV on average (8%), and missed our mark on the changes between like reactions (0.28 eV off, or about 100% of their mean size). On those molecules ωB97M-V (7%) and CCSD(T) (5%) met our marks. The highest step of one atom's removal didn't predict the measured activation energies of eight whole etches of Si and SiO₂, and missed our mark. Three of those, all by halogens or their atoms, had a stage for which no path to a stable product was found, and the other five were off by 0.8 eV on average (about 80%). These checks, and any counts of repeated searches, are from calculations in our DFT code, another code. The quickest 26 of 28 steps that were searched afresh in both codes had the same sort of outcome, though in one a search found only a part of the path. Their r²SCAN+rVV10 barriers and other energies differed by a mean 0.018 eV (under 2%), and by at most 0.05 eV but for two reaction energies (0.13 and 0.28 eV), whose searches probably found different products. The other 2 weren't compared. RPBE has no dispersion term, so can put a state that dispersion binds, as it does a large adsorbed molecule, far too high. The methods' agreement is therefore also counted without it. A value “on a cluster” is a hybrid's on the slab, corrected to the named method on a cluster that is cut from it, and so isn't independent of that hybrid's."], "members": [{"member": "0, (*O)₂SiF₂, bond to *O (a back bond)", "note": "Its own record lists a doubt.", "r²SCAN+rVV10": 0.0, "CCSD(T) on a cluster": 0.13, "HSE06-D3(BJ)": 0.21, "rev-vdW-DF2": 0.11, "RPBE": 0.76, "ωB97M-V on a cluster": 0.16}, {"member": "1, (*O)SiF₃, bond to *O (a back bond)", "note": "Its own record lists a doubt.", "r²SCAN+rVV10": 0.07, "CCSD(T) on a cluster": 0.31, "HSE06-D3(BJ)": 0.39, "rev-vdW-DF2": 0.28, "RPBE": 1.21, "ωB97M-V on a cluster": 0.32}], "agreement": {"margin": 0.03, "all methods but CCSD(T) on a cluster and RPBE and ωB97M-V on a cluster": {"on_each_member's_sign": {"agree": 1, "disagree": 0, "too_close_to_tell": 1}, "on_each_pair's_order": {"agree": 1, "disagree": 0}}, "all methods": {"on_each_member's_sign": {"agree": 1, "disagree": 0, "too_close_to_tell": 1}, "on_each_pair's_order": {"agree": 1, "disagree": 0}}, "HSE06-D3(BJ) against r²SCAN+rVV10": {"on_each_member's_sign": {"agree": 1, "disagree": 0, "too_close_to_tell": 1}, "on_each_pair's_order": {"agree": 1, "disagree": 0}, "mean_difference": 0.265, "mean_absolute_difference_as_percent_of_the_mean_size": 757.1, "mean_absolute_difference_in_changes_between_members_as_percent_of_their_mean_size": 157.1}, "rev-vdW-DF2 against r²SCAN+rVV10": {"on_each_member's_sign": {"agree": 1, "disagree": 0, "too_close_to_tell": 1}, "on_each_pair's_order": {"agree": 1, "disagree": 0}, "mean_difference": 0.16, "mean_absolute_difference_as_percent_of_the_mean_size": 457.1, "mean_absolute_difference_in_changes_between_members_as_percent_of_their_mean_size": 142.9}, "CCSD(T) on a cluster against r²SCAN+rVV10": {"on_each_member's_sign": {"agree": 1, "disagree": 0, "too_close_to_tell": 1}, "on_each_pair's_order": {"agree": 1, "disagree": 0}, "mean_difference": 0.185, "mean_absolute_difference_as_percent_of_the_mean_size": 528.6, "mean_absolute_difference_in_changes_between_members_as_percent_of_their_mean_size": 157.1}, "RPBE against r²SCAN+rVV10": {"on_each_member's_sign": {"agree": 1, "disagree": 0, "too_close_to_tell": 1}, "on_each_pair's_order": {"agree": 1, "disagree": 0}, "mean_difference": 0.95, "mean_absolute_difference_as_percent_of_the_mean_size": 2714.3, "mean_absolute_difference_in_changes_between_members_as_percent_of_their_mean_size": 542.9}, "ωB97M-V on a cluster against r²SCAN+rVV10": {"on_each_member's_sign": {"agree": 1, "disagree": 0, "too_close_to_tell": 1}, "on_each_pair's_order": {"agree": 1, "disagree": 0}, "mean_difference": 0.205, "mean_absolute_difference_as_percent_of_the_mean_size": 585.7, "mean_absolute_difference_in_changes_between_members_as_percent_of_their_mean_size": 128.6}}}, {"quantity": "the adsorption energy, in eV", "methods_and_checks": ["Plane-wave PAW DFT on slabs in VASP 6.6.1, with no zero-point terms. A learned potential proposed the structures, r²SCAN+rVV10 converged them, and any other method is a single point on those. Where 17 saddles from the same search were set against experiments, mostly for small molecules on silicon and metals, r²SCAN+rVV10's energy from the gas was off by 0.38 eV on average (70% of their mean size), and too low in 16. Against seven measured activation energies of eliminations from silanes, halodisilanes and germanes in the gas, r²SCAN+rVV10 with zero-point terms was off by 0.18 eV on average (8%), and missed our mark on the changes between like reactions (0.28 eV off, or about 100% of their mean size). On those molecules ωB97M-V (7%) and CCSD(T) (5%) met our marks. The highest step of one atom's removal didn't predict the measured activation energies of eight whole etches of Si and SiO₂, and missed our mark. Three of those, all by halogens or their atoms, had a stage for which no path to a stable product was found, and the other five were off by 0.8 eV on average (about 80%). These checks, and any counts of repeated searches, are from calculations in our DFT code, another code. The quickest 26 of 28 steps that were searched afresh in both codes had the same sort of outcome, though in one a search found only a part of the path. Their r²SCAN+rVV10 barriers and other energies differed by a mean 0.018 eV (under 2%), and by at most 0.05 eV but for two reaction energies (0.13 and 0.28 eV), whose searches probably found different products. The other 2 weren't compared. RPBE has no dispersion term, so can put a state that dispersion binds, as it does a large adsorbed molecule, far too high. The methods' agreement is therefore also counted without it. A value “on a cluster” is a hybrid's on the slab, corrected to the named method on a cluster that is cut from it, and so isn't independent of that hybrid's."], "members": [{"member": "0, (*O)₂SiF₂, bond to *O (a back bond)", "note": "Its own record lists a doubt.", "r²SCAN+rVV10": -0.36, "CCSD(T) on a cluster": -0.26, "HSE06-D3(BJ)": -0.25, "rev-vdW-DF2": -0.29, "RPBE": 0.16, "ωB97M-V on a cluster": -0.26}, {"member": "1, (*O)SiF₃, bond to *O (a back bond)", "note": "Its own record lists a doubt.", "r²SCAN+rVV10": -0.23, "CCSD(T) on a cluster": -0.17, "HSE06-D3(BJ)": -0.14, "rev-vdW-DF2": -0.16, "RPBE": 0.02, "ωB97M-V on a cluster": -0.18}], "agreement": {"margin": 0.03, "all methods but CCSD(T) on a cluster and RPBE and ωB97M-V on a cluster": {"on_each_member's_sign": {"agree": 2, "disagree": 0}, "on_each_pair's_order": {"agree": 1, "disagree": 0}}, "all methods": {"on_each_member's_sign": {"agree": 0, "disagree": 1, "too_close_to_tell": 1}, "on_each_pair's_order": {"agree": 0, "disagree": 1}}, "HSE06-D3(BJ) against r²SCAN+rVV10": {"on_each_member's_sign": {"agree": 2, "disagree": 0}, "on_each_pair's_order": {"agree": 1, "disagree": 0}, "mean_difference": 0.1, "mean_absolute_difference_as_percent_of_the_mean_size": 33.9, "mean_absolute_difference_in_changes_between_members_as_percent_of_their_mean_size": 15.4}, "rev-vdW-DF2 against r²SCAN+rVV10": {"on_each_member's_sign": {"agree": 2, "disagree": 0}, "on_each_pair's_order": {"agree": 1, "disagree": 0}, "mean_difference": 0.07, "mean_absolute_difference_as_percent_of_the_mean_size": 23.7, "mean_absolute_difference_in_changes_between_members_as_percent_of_their_mean_size": 0.0}, "CCSD(T) on a cluster against r²SCAN+rVV10": {"on_each_member's_sign": {"agree": 2, "disagree": 0}, "on_each_pair's_order": {"agree": 1, "disagree": 0}, "mean_difference": 0.08, "mean_absolute_difference_as_percent_of_the_mean_size": 27.1, "mean_absolute_difference_in_changes_between_members_as_percent_of_their_mean_size": 30.8}, "RPBE against r²SCAN+rVV10": {"on_each_member's_sign": {"agree": 0, "disagree": 1, "too_close_to_tell": 1}, "on_each_pair's_order": {"agree": 0, "disagree": 1}, "mean_difference": 0.385, "mean_absolute_difference_as_percent_of_the_mean_size": 130.5, "mean_absolute_difference_in_changes_between_members_as_percent_of_their_mean_size": 207.7}, "ωB97M-V on a cluster against r²SCAN+rVV10": {"on_each_member's_sign": {"agree": 2, "disagree": 0}, "on_each_pair's_order": {"agree": 1, "disagree": 0}, "mean_difference": 0.075, "mean_absolute_difference_as_percent_of_the_mean_size": 25.4, "mean_absolute_difference_in_changes_between_members_as_percent_of_their_mean_size": 38.5}}}, {"quantity": "the reaction energy, in eV", "methods_and_checks": ["Plane-wave PAW DFT on slabs in VASP 6.6.1, with no zero-point terms. A learned potential proposed the structures, r²SCAN+rVV10 converged them, and any other method is a single point on those. Where 17 saddles from the same search were set against experiments, mostly for small molecules on silicon and metals, r²SCAN+rVV10's energy from the gas was off by 0.38 eV on average (70% of their mean size), and too low in 16. Against seven measured activation energies of eliminations from silanes, halodisilanes and germanes in the gas, r²SCAN+rVV10 with zero-point terms was off by 0.18 eV on average (8%), and missed our mark on the changes between like reactions (0.28 eV off, or about 100% of their mean size). On those molecules ωB97M-V (7%) and CCSD(T) (5%) met our marks. The highest step of one atom's removal didn't predict the measured activation energies of eight whole etches of Si and SiO₂, and missed our mark. Three of those, all by halogens or their atoms, had a stage for which no path to a stable product was found, and the other five were off by 0.8 eV on average (about 80%). These checks, and any counts of repeated searches, are from calculations in our DFT code, another code. The quickest 26 of 28 steps that were searched afresh in both codes had the same sort of outcome, though in one a search found only a part of the path. Their r²SCAN+rVV10 barriers and other energies differed by a mean 0.018 eV (under 2%), and by at most 0.05 eV but for two reaction energies (0.13 and 0.28 eV), whose searches probably found different products. The other 2 weren't compared. RPBE has no dispersion term, so can put a state that dispersion binds, as it does a large adsorbed molecule, far too high. The methods' agreement is therefore also counted without it. A value “on a cluster” is a hybrid's on the slab, corrected to the named method on a cluster that is cut from it, and so isn't independent of that hybrid's."], "members": [{"member": "0, (*O)₂SiF₂, bond to *O (a back bond)", "note": "Its own record lists a doubt. It's to the lowest product found. The path's own is -0.17 eV in r²SCAN+rVV10.", "r²SCAN+rVV10": -0.23, "HSE06-D3(BJ)": -0.1, "rev-vdW-DF2": -0.14, "RPBE": 0.25}, {"member": "1, (*O)SiF₃, bond to *O (a back bond)", "note": "Its own record lists a doubt. It's to the lowest product found. The path's own is -0.08 eV in r²SCAN+rVV10.", "r²SCAN+rVV10": -0.17, "HSE06-D3(BJ)": -0.15, "rev-vdW-DF2": -0.22, "RPBE": -0.42}], "agreement": {"margin": 0.03, "all methods but RPBE": {"on_each_member's_sign": {"agree": 2, "disagree": 0}, "on_each_pair's_order": {"agree": 0, "disagree": 1}}, "all methods": {"on_each_member's_sign": {"agree": 1, "disagree": 1}, "on_each_pair's_order": {"agree": 0, "disagree": 1}}, "HSE06-D3(BJ) against r²SCAN+rVV10": {"on_each_member's_sign": {"agree": 2, "disagree": 0}, "on_each_pair's_order": {"agree": 0, "disagree": 1}, "mean_difference": 0.075, "mean_absolute_difference_as_percent_of_the_mean_size": 37.5, "mean_absolute_difference_in_changes_between_members_as_percent_of_their_mean_size": 183.3}, "rev-vdW-DF2 against r²SCAN+rVV10": {"on_each_member's_sign": {"agree": 2, "disagree": 0}, "on_each_pair's_order": {"agree": 0, "disagree": 1}, "mean_difference": 0.02, "mean_absolute_difference_as_percent_of_the_mean_size": 35.0, "mean_absolute_difference_in_changes_between_members_as_percent_of_their_mean_size": 233.3}, "RPBE against r²SCAN+rVV10": {"on_each_member's_sign": {"agree": 1, "disagree": 1}, "on_each_pair's_order": {"agree": 0, "disagree": 1}, "mean_difference": 0.115, "mean_absolute_difference_as_percent_of_the_mean_size": 182.5, "mean_absolute_difference_in_changes_between_members_as_percent_of_their_mean_size": 1216.7}}}]}